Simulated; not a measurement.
{"film": "amorphous Ga–Zn oxide (Ga:Zn = 2:1)", "defect": "an oxygen vacancy", "method": "Plane-wave PAW DFT in VASP 6.6.1, with the potentials In_d, Ga_d_GW, Zn, O and H, at 450 eV, in a periodic amorphous cell of about 72 metal atoms, made self-consistent at the one k-point (¼, ¼, ¼). Each run begins with a rough one in PBEsol, which in a charged cell gives a BRMIX warning, as it starts from neutral atoms. Every run is a single point at a structure that r²SCAN relaxed in our DFT code, in a cell that a learned potential had quenched. A defect's structure is a minimum from a search about one site. It needn't be the lowest there, nor its charge the stable one. The cell has one defect for about 100 O, and a uniform background cancels any charge. Its O are matched to the perfect film's by the least movement, which also names any vacant site, and a distance from the defect is from the nearest of that site and its H. The O K edge is the absorption of X-rays by one O's 1s electron, in the dipole approximation, as the mean of three polarisations. The cell is made self-consistent, without spin, with a whole 1s electron or half of one taken from that O and from the cell, in the meta-GGA r²SCAN or LAK. With that density held, the empty levels are found at four special k-points. A line's energy is its level, plus the cost in total energy of the whole hole in the same functional, plus one constant for each method, which puts crystalline ZnO's highest peak at 537.6 eV, the median of seven published spectra, which span 1.1 eV. Lines are Gaussians, 1 eV wide at half height, and there are no vibrations or excitations of a second electron. Everything is for 528 to 548 eV. The edge is where the cross-section first reaches 0.25 Mb, the mean energy is weighted by it, and a peak is a maximum that stands out by 3% of the highest. An initial-state shift is the depth of r²SCAN's 1s level with no hole, less the mean in the perfect cell. For that, the levels of the half of the atoms that lie furthest from the defect are aligned with the perfect cell's. The O is the hydroxyl's, or at a vacancy the one within 4 Å whose level the vacancy changes most, up or down. It's compared with the O at the same site of the perfect film. A film's spectrum would be the mean over all its O. The initial-state shifts aren't corrected for the charged defect's periodic images or background. In, Ga and Zn count as bonded to O within 2.65, 2.35 and 2.5 Å, and to H within 2.45, 2.2 and 2.25, and H to O within 1.3.", "film's_making": "The film is modelled by 8 cubic, periodic and stoichiometric cells of 168 atoms, with no surface and no hydrogen of their own. A learned potential cooled each from a melt, at 10 K/ps from 1,900 to 700 K, at no pressure. r²SCAN relaxed the cells to zero pressure, though a cube keeps a shear stress of about 1 GPa, and aged them: it put a vacancy (neutral, and +2) or a proton at each O, or a hydride beside each metal atom, relaxed, undid that and relaxed again, and kept any form that was over 0.04 eV lower with no O–O or metal–metal bond. A wider search can still find lower ones. A sputtered or ALD film isn't made so, and its structure may differ.", "known_errors": "At three sites in r²SCAN with a whole hole, a 3×3×3 mesh in place of the four k-points changed the cross-section by 1% on average, and moved the edge and peaks by at most 0.1 eV, though a faint peak can come or go. No larger cell was tried, and no second code has repeated a spectrum.", "lab_check": "Six measured peaks of crystalline β-Ga₂O₃, In₂O₃ and Mg(OH)₂ were compared with our nearest ones. On the scale that we had fixed beforehand, from the highest peaks of ZnO and MgO, r²SCAN's with a whole hole were 1.0 eV off on average, or 30% of the peaks' spacing, which misses our bar of 15%. That matched different peaks of MgO, so after seeing the spectra we set the scale here on ZnO alone. On it the miss is 0.5 eV (15%) with a whole hole in either functional, which is no fresh test. Half a hole does as well on the oxides, but gives no separate first peak in the hydroxide. The heights weren't checked, and we found no measured spectrum of a film like these or of a defect.", "series": "O K edges: oxygen vacancies in amorphous Ga–Zn oxide (Ga:Zn = 2:1)", "cell": {"name": "cell 5, site 152", "atoms_with_no_defect": "Ga48 Zn24 O96", "side_Å": 12.79, "film's_density_g/cm³": 5.08}, "charge": "+2", "metals_about_the_vacant_site_in_the_perfect_film": "Ga2Zn", "atoms_within_4_Å_of_the_defect_or_described_below,_by_their_numbers_in_this_cell,_xyz_in_Å": "the vacant site: 0.00 0.00 0.00; Zn 61: 0.76 0.11 1.50; O 105: 1.93 -0.15 -0.09; O 111: -0.31 1.57 -1.26; Ga 6: 1.40 0.99 -1.34; O 89: -0.53 1.59 1.72; Ga 11: -1.37 2.15 0.15; O 80: -0.21 -1.49 2.07; O 115: -2.26 -0.66 -1.55; O 95: 0.12 -2.68 -1.11; Ga 9: -1.67 -2.37 -1.01; Zn 60: -1.48 0.67 -2.69; Ga 12: -2.05 -1.68 1.96; O 133: 1.78 0.11 -2.91; O 148: 2.51 0.22 2.37; O 143: -3.24 -0.39 1.32; O 149: -3.13 1.76 0.03; Ga 33: 1.73 -3.16 -0.32; O 98: 2.36 -2.46 1.21; Ga 3: 3.52 -0.63 0.85; Ga 21: -3.73 0.03 -0.57; O 85: -2.46 -2.84 0.60; O 154: 2.57 2.46 -1.47; Ga 32: 1.13 -2.68 2.57", "about_this_form": ["The film doesn't go back once this defect is undone, so its changes include a lasting rearrangement."], "O": "atom 89", "is": "the most changed O within 4 Å", "neighbours_(and_how_many_O_each_metal_has)": "Ga at 1.86 Å (4 O), Ga at 1.87 Å (4 O), Zn at 1.98 Å (4 O)", "from_the_defect_Å": 2.4, "in_the_perfect_film": "Ga at 1.84 Å (5 O), Ga at 1.89 Å (5 O), Zn at 1.94 Å (5 O)", "moved_from_there_Å": 0.71, "initial-state_shift_in_r²SCAN_eV": 0.67, "of_which_the_change_from_the_perfect_film_eV": 0.91, "absorption_in_the_perfect_film": {"cross-section_in_Mb_at_every_0.5_eV_from_528_eV": {"r²SCAN, whole hole": "0.00 0.00 0.00 0.00 0.00 0.00 0.01 0.03 0.09 0.22 0.43 0.75 1.15 1.39 1.31 0.93 0.64 0.54 0.52 0.62 0.77 0.78 0.71 0.62 0.57 0.57 0.54 0.46 0.40 0.42 0.49 0.48 0.41 0.39 0.40 0.38 0.36 0.35 0.37 0.38 0.39", "r²SCAN, half a hole": "0.00 0.00 0.00 0.00 0.00 0.00 0.02 0.06 0.12 0.21 0.33 0.52 0.84 1.28 1.44 1.16 0.86 0.67 0.64 0.77 0.88 0.89 0.83 0.76 0.75 0.75 0.69 0.59 0.53 0.57 0.61 0.55 0.48 0.49 0.49 0.44 0.41 0.42 0.42 0.43 0.48", "LAK, whole hole": "0.00 0.00 0.00 0.00 0.00 0.00 0.01 0.03 0.10 0.24 0.47 0.83 1.22 1.38 1.19 0.83 0.61 0.53 0.51 0.61 0.72 0.73 0.67 0.58 0.54 0.55 0.53 0.44 0.39 0.41 0.47 0.46 0.40 0.39 0.40 0.38 0.36 0.36 0.37 0.38 0.38"}, "peaks_in_eV_(and_Mb)": {"r²SCAN, whole hole": "534.6 (1.41), 538.2 (0.79), 543.2 (0.50)", "r²SCAN, half a hole": "534.9 (1.46), 538.3 (0.89), 543.0 (0.61)", "LAK, whole hole": "534.5 (1.38), 538.3 (0.73), 543.2 (0.48)"}, "edge_eV": {"r²SCAN, whole hole": 532.59, "r²SCAN, half a hole": 532.7, "LAK, whole hole": 532.52}, "mean_energy_eV": {"r²SCAN, whole hole": 538.85, "r²SCAN, half a hole": 539.21, "LAK, whole hole": 538.8}}, "absorption_with_the_defect": {"cross-section_in_Mb_at_every_0.5_eV_from_528_eV": {"r²SCAN, whole hole": "0.00 0.00 0.00 0.00 0.00 0.00 0.00 0.00 0.02 0.08 0.30 0.71 1.13 1.38 1.45 1.41 1.14 0.84 0.74 0.73 0.70 0.64 0.56 0.48 0.44 0.46 0.47 0.41 0.39 0.39 0.36 0.31 0.29 0.31 0.33 0.31 0.29 0.31 0.33 0.34 0.34", "r²SCAN, half a hole": "0.00 0.00 0.00 0.00 0.00 0.00 0.00 0.01 0.04 0.12 0.27 0.47 0.72 0.96 1.29 1.53 1.35 1.17 1.15 1.11 0.99 0.85 0.76 0.66 0.63 0.64 0.59 0.55 0.54 0.50 0.43 0.37 0.36 0.39 0.38 0.35 0.36 0.37 0.37 0.36 0.35", "LAK, whole hole": "0.00 0.00 0.00 0.00 0.00 0.00 0.00 0.00 0.02 0.10 0.36 0.80 1.22 1.44 1.45 1.27 0.98 0.76 0.71 0.70 0.69 0.63 0.52 0.44 0.42 0.46 0.46 0.41 0.39 0.37 0.34 0.30 0.28 0.30 0.32 0.30 0.29 0.31 0.33 0.32 0.33"}, "peaks_in_eV_(and_Mb)": {"r²SCAN, whole hole": "535.1 (1.46)", "r²SCAN, half a hole": "535.5 (1.53)", "LAK, whole hole": "534.8 (1.47), 540.7 (0.47)"}, "edge_eV": {"r²SCAN, whole hole": 532.92, "r²SCAN, half a hole": 532.94, "LAK, whole hole": 532.83}, "mean_energy_eV": {"r²SCAN, whole hole": 538.42, "r²SCAN, half a hole": 538.84, "LAK, whole hole": 538.34}}, "change_from_the_perfect_film_eV": {"edge": {"r²SCAN, whole hole": 0.33, "r²SCAN, half a hole": 0.24, "LAK, whole hole": 0.31}, "mean energy": {"r²SCAN, whole hole": -0.43, "r²SCAN, half a hole": -0.38, "LAK, whole hole": -0.47}}, "run_times": ["r²SCAN ground state, with core levels and field gradients, in VASP, 2 runs (167 to 168 atoms): 681 to 1,176 s each on 16 vCPUs (AMD EPYC).", "r²SCAN single point with a core hole, and its absorption at that density, in VASP, 2 runs (167 to 168 atoms): 1,464 to 1,555 s each on 16 vCPUs (AMD EPYC, Intel Xeon).", "r²SCAN single point with half a core hole, and its absorption at that density, in VASP, 2 runs (167 to 168 atoms): 1,482 to 2,014 s each on 16 vCPUs (AMD EPYC, Intel Xeon).", "LAK single point with a core hole, and its absorption at that density, in VASP, 2 runs (167 to 168 atoms): 1,429 to 1,699 s each on 16 vCPUs (AMD EPYC, Intel Xeon).", "LAK ground state, with core levels and field gradients, in VASP, 2 runs (167 to 168 atoms): 619 to 919 s each on 16 vCPUs (AMD EPYC)."]}